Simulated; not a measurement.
{"formula": "Na2Be2F7", "space_group": "C2/m", "property": "effective masses", "method": {"name": "r²SCAN without spin–orbit coupling or phonons, as the bare bands' conductivity masses, averaged over each edge's carriers at 300 K", "program": "The DFT code and BoltzTraP2 26.3.1"}, "notes": ["A carrier's mass is the harmonic mean over directions.", "The distance to the next band is the least at one k-point, among the states within 0.1 eV of the edge.", "A density-of-states mass is that of one band with both spins which would hold as many carriers.", "The moments are held in their order, which a real crystal may have lost at 300 K. Another order, even of nearly the same energy, can halve or double a heavy mass.", "Values are capped at 50 mₑ. A heavier mass is only rough, and the interpolation's noise can make it far too light.", "Coordinates of k are in the reciprocal axes of the conventional cell.", "The remaining notes are on the crystal's structure and ground state.", "Where the moments lie on non-metals, the gap in r²SCAN can be far narrower than a hybrid functional's.", "r²SCAN can choose the wrong magnetic order, or give one to a crystal that really has none."], "caution": "Some of these results are doubtful; see the notes after them.", "values": {"electron_mass_mₑ": 6.4, "electron_masses_by_direction_mₑ": {"at 2° from a": 2.2, "at 2° from the normal to the ab plane": "over 50", "along b": "over 50"}, "electron_density_of_states_mass_mₑ": 11, "effective_density_of_conduction_states_at_300_K_per_cm3": 8.9e+20, "conduction_bottom_at": "near k = (0.49, 0.02, −0.09)", "distance_to_the_next_conduction_band_of_its_spin_eV": "over 5", "distance_to_the_conduction_bottom_of_the_other_spin_eV": "over 5", "hole_mass_mₑ": 8.1, "hole_masses_by_direction_mₑ": {"along b": 5.1, "at 3° from the normal to the ab plane": 7.6, "at 3° from a": 23}, "hole_density_of_states_mass_mₑ": 5.9, "effective_density_of_valence_states_at_300_K_per_cm3": 3.6e+20, "valence_top_at": "zone-boundary point k = (0, 0, 0.5)", "distance_to_the_next_valence_band_of_its_spin_eV": 0.09, "distance_to_the_valence_top_of_the_other_spin_eV": 0.03}, "structure": {"cell": {"a": 6.542, "b": 9.635, "c": 4.531, "beta": 98.3}, "sites": [["Na", "4g", 0, 0.2995, 0], ["Be", "4i", 0.1972, 0, 0.3448], ["F", "2c", 0, 0, 0.5], ["F", "4i", 0.3911, 0, 0.6319], ["F", "8j", 0.2186, 0.1328, 0.1797]], "relaxed_in": "r²SCAN", "starting_structure": "a calculated one from the Alexandria database"}, "ground_state": {"method": "r²SCAN", "program": "dft", "energy_above_hull_meV_per_atom": 63, "magnetic_order": "ferromagnetic", "kind_of_order_is_decided_in_this_method": false}, "notes_on_the_results": {"notes": ["Electrons, whose edge lies at a point near k = (0.49, 0.02, −0.09): 2.18 mₑ at 2° from a, 110 at 2° from the normal to the ab plane and 1000 along b, with a harmonic mean of 6.41. Their density-of-states mass, that of one band with both spins which would hold as many carriers as all their valleys do, is 10.8 mₑ. At the edge's own wavevector, the next band of its spin lies 8.12 eV higher. Among the states within 0.1 eV of the edge, that vertical distance falls to about 7.25 eV. The other spin's edge lies about 6.92 eV higher.", "The gap of these bands, 1.03 eV, is well under HSE06's, 2.87, so their edges may be other states than the real ones, or have other shapes.", "The remaining notes are on the crystal's structure and ground state.", "The crystal's relaxation moved far from the starting structure.", "The magnetic order is undecided, since the lowest states are too close to rank with confidence.", "The gap depends on the order: in r²SCAN and on the same k-points, another state, with opposed spins and no net moment, has a gap that is 0.11 eV wider."], "on_the_method": {"known_error": "We have no test on magnets or on bands as narrow as its electrons' and holes', whose masses depend strongly on the functional, and whose real carriers often hop as small polarons."}}, "run_times": {"this_property": ["r²SCAN single point with band energies, 5 runs (11 atoms, 288 k-points, spin-polarised): from 13 s (bands at 1 k-point) to 21 s (bands at 290 k-points) on 16 vCPUs (Intel Xeon), summing to 91 s.", "BoltzTraP2, band interpolation and Boltzmann transport (11 atoms, 10 bands, 378 irreducible k-points): 9 s on 4 vCPUs (AMD EPYC).", "Together these used 25 vCPU-minutes."]}}